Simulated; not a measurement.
{"formula": "MgTi5S10", "space_group": "P-1", "property": "relaxed structure and formation energy", "method": {"name": "r²SCAN", "program": "dft", "known_error": "On compounds other than oxides and halides in our tests, it missed measured formation enthalpies by 0.06 eV per atom and volumes by 1.6% on average. Its competing phases and elements may have used one too. Put on one zero, their energies agreed within 0.13 meV per atom in nine of ten, but about one magnetic run in fifty ended in another state."}, "notes": ["A learned potential took the relaxation's first steps, and DFT finished it. No distortion of lower symmetry was looked for, except any that an order of spins or orbitals brings, so the crystal may be unstable against one.", "The hull is built from a list of measured and predicted phases of these elements, in the same method. Most of those were relaxed by a learned potential and then loosely by DFT, which in a few left the potential's cell as it was.", "In our tests the cohesive energies of 22 transition metals missed by 0.4 eV per atom on average, and a compound carries its elements' errors in proportion.", "The states at the Fermi level are averaged over about 0.1 eV.", "A label such as Ti1 counts that element's sites, in the structure's order.", "The formation energy is relative to hcp Mg, ω-Ti (lower in r²SCAN than its usual form) and orthorhombic S₈.", "Our list of phases has no other structure of this formula, so none was compared."], "values": {"formation_energy_eV_per_atom": -1.568, "energy_above_hull_meV_per_atom": 2, "cohesive_energy_eV_per_atom": 4.99, "band_gap_eV": 0.0, "states_at_fermi_level_per_eV_per_atom": 0.46, "unenhanced_sommerfeld_coefficient_mJ_per_K2_per_mol_of_atoms": 1.09, "density_g_per_cm3": 3.11, "volume_Å3_per_atom": 19.49, "magnetic_order": "none", "dimensions_of_bonding": 3, "is_polar": false, "nearest_neighbours_Å": {"Ti–S": 2.36, "Mg–S": 2.56}, "neighbours": {"Mg": "6 S (2 at 2.56 and 4 at 2.57 Å) [MgS₆ octahedron, angles 83 to 97°]", "Ti1, Ti2 and Ti3": "6 S at 2.36 to 2.52 Å [TiS₆ octahedron, angles 85 to 94°]", "S1, S3 and S4": "3 Ti at 2.42 to 2.52 Å and 1 Mg at 2.56 to 2.57 Å", "S2 and S5": "3 Ti at 2.36 to 2.44 Å"}, "shortest_distances_of_other_pairs_Å": {"Mg–Ti": 3.2, "Ti–Ti": 3.34}, "lowest_mixture_of_other_formulas": [{"formula": "MgTi8S16", "space_group": "P-3m1", "share_of_atoms": 0.781, "formation_energy_eV_per_atom": -1.547, "structure_is_by_analogy": true}, {"formula": "Ti2S3", "space_group": "Cc", "share_of_atoms": 0.156, "formation_energy_eV_per_atom": -1.641, "structure_is_by_analogy": true}, {"formula": "MgS", "space_group": "Fm-3m", "share_of_atoms": 0.062, "formation_energy_eV_per_atom": -1.677, "structure_is_from": "the Materials Project"}], "energy_above_that_mixture_meV_per_atom": 2}, "structure": {"cell": {"a": 5.936, "b": 7.042, "c": 8.512, "alpha": 109.54, "beta": 110.25, "gamma": 90.1}, "sites": [["Mg", "1a", 0, 0, 0], ["Ti", "1e", 0.5, 0.5, 0], ["Ti", "2i", 0.0979, 0.6932, 0.2136], ["Ti", "2i", 0.3092, 0.1033, 0.6], ["S", "2i", 0.014, 0.9638, 0.693], ["S", "2i", 0.193, 0.4408, 0.7057], ["S", "2i", 0.2114, 0.3579, 0.0912], ["S", "2i", 0.3828, 0.8364, 0.1074], ["S", "2i", 0.4145, 0.7614, 0.4982]], "relaxed_in": "r²SCAN", "before_relaxation": {"source": "a guess, made by putting other elements into another crystal's structure, and relaxing or resizing it with learned potentials", "space_group": "P-1", "cell": {"a": 5.958, "b": 7.026, "c": 8.493, "alpha": 109.1, "beta": 110.4, "gamma": 90.06}, "sites": [["Mg", "1a", 0, 0, 0], ["Ti", "1e", 0.5, 0.5, 0], ["Ti", "2i", 0.0954, 0.6909, 0.2123], ["Ti", "2i", 0.3096, 0.1012, 0.5995], ["S", "2i", 0.0148, 0.9641, 0.6934], ["S", "2i", 0.1946, 0.4403, 0.7047], ["S", "2i", 0.2121, 0.3569, 0.0917], ["S", "2i", 0.3803, 0.8355, 0.1067], ["S", "2i", 0.4142, 0.7604, 0.498]]}}, "notes_on_the_results": {"notes": ["Through its 6 S, Mg shares faces with 2 Ti, and corners with 12 Ti. Through its 6 S, Ti1 shares edges with 6 Ti, and corners with 4 Mg. Through its 6 S, Ti2 shares a face with 1 Mg, edges with 6 Ti, and a corner with 1 Mg. Through its 6 S, Ti3 shares edges with 6 Ti, and corners with 3 Mg.", "The relaxed crystal is itself among the listed phases, one built by analogy with a form of CuTi₅S₁₀.", "No lower state came from starting with parallel or opposed spins. The first, coarse run had moments, which died in the relaxation.", "Its Fermi level lies about 0.4 eV above a gap of about 0.4 eV, with 2 electrons between them for every 16 atoms."]}, "run_times": {"relaxation_and_ground_state": ["The learned potential PET-MAD, first guess at the structure, which DFT may not use (16 atoms): 12 s on 4 vCPUs (AMD EPYC).", "r²SCAN single point, 12 runs: from 8 s (16 atoms, 120 k-points, light settings) to 60 s (16 atoms, 768 k-points) on 16 vCPUs (AMD EPYC), summing to 4.6 min.", "r²SCAN relaxation, 2 runs (16 atoms, 144 k-points, spin-polarised, 5 steps): 42 to 45 s each on 16 vCPUs (AMD EPYC).", "r²SCAN single point with band energies (16 atoms, 180 k-points, bands at 388 k-points): 35 s on 16 vCPUs (AMD EPYC).", "Together these used 1.8 vCPU-hours."]}}